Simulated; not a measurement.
{"formula": "LuMoO4Br", "space_group": "P-1", "property": "relaxed structure and formation energy", "method": {"name": "r²SCAN", "program": "dft", "known_error": "On oxides and halides in our tests, it missed measured formation enthalpies by 0.07 eV per atom and volumes by 1% on average. Its competing phases and elements may have used any of our builds. Put on one zero, their energies agreed within 0.13 meV per atom in nine of ten, but about one magnetic run in fifty ended in another state."}, "notes": ["A learned potential took the relaxation's first steps, and DFT finished it. No distortion of lower symmetry was looked for, except any that an order of spins or orbitals brings, so the crystal may be unstable against one.", "The hull is built from a list of measured and predicted phases of these elements, in the same method. Most of those were relaxed by a learned potential and then loosely by DFT, which in a few left the potential's cell as it was.", "In our tests the cohesive energies of 22 transition metals missed by 0.4 eV per atom on average, and a compound carries its elements' errors in proportion.", "A label such as Lu1 counts that element's sites, in the structure's order.", "The gap in r²SCAN is typically 20 to 30% too narrow, by our tests."], "structure": {"cell": {"a": 6.898, "b": 7.149, "c": 10.682, "alpha": 102.41, "beta": 108.07, "gamma": 95.56}, "sites": [["Lu", "2i", 0.1231, 0.3335, 0.2339], ["Lu", "2i", 0.1693, 0.0949, 0.7308], ["Mo", "2i", 0.2249, 0.8171, 0.1342], ["Mo", "2i", 0.2713, 0.582, 0.6269], ["O", "2i", 0.0893, 0.0093, 0.1859], ["O", "2i", 0.1546, 0.625, 0.1992], ["O", "2i", 0.1569, 0.7754, 0.7043], ["O", "2i", 0.1517, 0.7365, 0.9571], ["O", "2i", 0.1669, 0.5006, 0.4477], ["O", "2i", 0.2295, 0.3877, 0.6969], ["O", "2i", 0.4622, 0.3468, 0.331], ["O", "2i", 0.4932, 0.8952, 0.204], ["Br", "2i", 0.2345, 0.9881, 0.4776], ["Br", "2i", 0.3132, 0.2782, 0.0148]], "relaxed_in": "r²SCAN", "before_relaxation": {"source": "a calculated one from the Materials Project", "space_group": "P-1", "cell": {"a": 6.938, "b": 7.203, "c": 10.777, "alpha": 102.83, "beta": 107.81, "gamma": 95.43}, "sites": [["Lu", "2i", 0.1207, 0.3345, 0.2324], ["Lu", "2i", 0.1643, 0.0991, 0.73], ["Mo", "2i", 0.2275, 0.8161, 0.134], ["Mo", "2i", 0.272, 0.5854, 0.627], ["O", "2i", 0.0925, 0.0127, 0.1858], ["O", "2i", 0.1481, 0.6264, 0.2], ["O", "2i", 0.154, 0.7817, 0.704], ["O", "2i", 0.1549, 0.7333, 0.9553], ["O", "2i", 0.1692, 0.5005, 0.4463], ["O", "2i", 0.2278, 0.3918, 0.6986], ["O", "2i", 0.4586, 0.345, 0.3295], ["O", "2i", 0.4993, 0.8877, 0.2051], ["Br", "2i", 0.2345, 0.9929, 0.479], ["Br", "2i", 0.3099, 0.2789, 0.0152]]}}, "values": {"formation_energy_eV_per_atom": -2.599, "energy_above_hull_meV_per_atom": 0, "cohesive_energy_eV_per_atom": 5.83, "band_gap_eV": 2.28, "gap_is_direct": false, "least_direct_gap_eV": 2.52, "density_g_per_cm3": 5.72, "volume_Å3_per_atom": 17.19, "magnetic_order": "none", "dimensions_of_bonding": 3, "is_polar": false, "nearest_neighbours_Å": {"Mo–O": 1.75, "Lu–O": 2.2, "Lu–Br": 2.83}, "neighbours": {"Lu1": "6 O at 2.20 to 2.34 Å and 1 Br at 2.99 Å [1 more Br at 3.92 Å]", "Lu2": "4 O at 2.20 to 2.35 Å and 3 Br (1 at 2.83, 1 at 2.84 and 1 at 2.89 Å)", "Mo1 and Mo2": "4 O at 1.75 to 1.83 Å [MoO₄ tetrahedron, angles 106 to 115°]", "O1 and O3": "1 Mo at 1.82 to 1.83 Å and 2 Lu at 2.23 to 2.35 Å", "O2, O4, O5, O6, O7 and O8": "1 Mo at 1.75 to 1.76 Å and 1 Lu at 2.20 to 2.25 Å", "Br1": "2 Lu at 2.83 and 2.89 Å (106° apart)", "Br2": "2 Lu at 2.84 and 2.99 Å (135° apart)"}, "shortest_distances_of_other_pairs_Å": {"Lu–Mo": 3.5, "Lu–Lu": 3.66, "Mo–Mo": 3.77}, "lowest_mixture_of_other_formulas": [{"formula": "Lu2Mo3O12", "space_group": "Pbcn", "share_of_atoms": 0.809, "formation_energy_eV_per_atom": -2.704, "structure_is_from": "the Materials Project"}, {"formula": "LuBr3", "space_group": "C2/m", "share_of_atoms": 0.191, "formation_energy_eV_per_atom": -2.087, "structure_is_by_analogy": true}], "energy_above_that_mixture_meV_per_atom": -12}, "notes_on_the_results": {"notes": ["Through its 6 O and 1 Br, Lu1 shares an edge with 1 Lu, and corners with 1 Lu and 6 Mo. Through its 4 O and 3 Br, Lu2 shares edges with 2 Lu, and corners with 1 Lu and 4 Mo. Through its 4 O, each Mo shares corners with 5 Lu.", "The formation energy is relative to hcp Lu (ferromagnetic in r²SCAN, unlike the real metal; the moments lower that metal by about 25 meV per Lu atom), bcc Mo, O₂ molecules and solid Br₂.", "Learned potentials relaxed some other structures of this formula and put them higher, and DFT didn't calculate them. The nearest is in space group Pc, and is estimated to lie about 75 meV per atom higher.", "The relaxed crystal is itself among the listed phases, one from the Materials Project, and the Materials Project or the COD lists a sample in its space group.", "No moments survive from a start with parallel spins.", "The band gap is indirect, from the zone-boundary point k = (0, 0.5, −0.5) to the zone-boundary point k = (0.5, 0, −0.5). The least direct gap lies at the zone-boundary point k = (0, 0, 0.5). Here k is in the reciprocal axes of the conventional cell."]}, "run_times": {"relaxation_and_ground_state": ["The learned potential PET-MAD, first guess at the structure, which DFT may not use (28 atoms): 9 s on 4 vCPUs (AMD EPYC).", "r²SCAN single point, 2 runs (28 atoms): 19 s (24 k-points, spin-polarised) and 19 s (84 k-points) on 16 vCPUs (AMD EPYC).", "r²SCAN relaxation (28 atoms, 24 k-points, 6 steps): 23 s on 16 vCPUs (AMD EPYC).", "r²SCAN single point with band energies, 2 runs (28 atoms, 24 k-points): 24 s (bands at 52 k-points) and 27 s (bands at 88 k-points) on 16 vCPUs (AMD EPYC).", "Together these used 30 vCPU-minutes."]}}